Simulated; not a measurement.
{"formula": "VCr2Si6", "space_group": "C222", "property": "magnetocrystalline anisotropy and orbital moments", "method": {"name": "r²SCAN with spin–orbit coupling, in the projected form, by second variation, summed by tetrahedra, without the spins' canting", "program": "dft", "known_error": "On 20 ferromagnetic metals in our tests, given their measured structures and orders, it had the measured easy direction for 16 and the anisotropy constant within a factor of two for 10, but another order can reverse its sign. r²SCAN has no unique form for spins that can tilt. On 60 random magnets with small cells, in the DFT code but with smearing, older PAW data and coarser k-meshes, the spin–orbit part in its multicollinear form, which we trust less, differed from the projected form's by a median of 21%, and had the other sign for 6."}, "notes": ["The anisotropy is for 0 K, and includes the dipolar energy. We haven't tested the orbital moments against measurements.", "The remaining notes are on the crystal's structure and ground state.", "r²SCAN puts the magnetic metals Cr, Fe and Co too low in energy beside many of their compounds, so one that has been made can seem unstable, most of all where that element is among its competing phases."], "caution": "Some of these results are doubtful; see the notes after them.", "structure": {"cell": {"a": 4.445, "b": 7.657, "c": 6.301}, "sites": [["V", "2a", 0, 0, 0], ["Cr", "4k", 0.25, 0.25, 0.6635], ["Si", "4g", 0, 0.3349, 0], ["Si", "8l", 0.2461, 0.4175, 0.334]], "relaxed_in": "r²SCAN", "starting_structure": "a calculated one from the Materials Project"}, "values": {"anisotropy_constant_MJ_per_m3": 0.018, "anisotropy_energy_meV_per_magnetic_atom": 0.0062, "easy_axis": "b", "hard_axis": "c", "direction_is_clear_of_the_k_point_error": false, "spin_magnetisation_T": 0.11, "orbital_moments_μB": {"spins along b": {"V": 0.005, "Cr": 0.008}, "spins along a": {"V": 0.007, "Cr": 0.005}}}, "ground_state": {"method": "r²SCAN", "program": "dft", "energy_above_hull_meV_per_atom": 25, "magnetic_order": "ferromagnetic", "kind_of_order_is_decided_in_this_method": false}, "notes_on_the_results": {"notes": ["Spin–orbit coupling is added to the collinear state by second variation. In r²SCAN the spin moments within atomic spheres are V 0.21, Cr 0.45 μB.", "The easiest direction comes out as b. Spins along a cost 0.0062 meV per magnetic atom more, and along c, the hardest, 0.0222. The barrier between the first two is K = 0.0184 MJ/m³, to within about 0.0306 from the k-points and how they are summed. K is too near its error, so which direction is easier isn't settled.", "In meV per magnetic atom, the energy along a less that along b is made of +0.0045 from spin–orbit coupling in second variation with smearing, +0.0019 from removing the smearing and −0.0002 from the dipolar fields between the atoms (without a sample's shape). Half the change in each element's spin–orbit energy is V −0.0020, Cr +0.0063, Si +0.0002. That splits what two elements cause together equally between them, and would add up to the first part if second order were exact.", "Orbital moments are means over a site's atoms, projected on orthogonalised (Löwdin) atomic orbitals, in second variation, and positive where parallel to the atom's spin.", "The anisotropy field 2|K|/M would be 0.43 T and the hardness 1.42, but no field, magnetic hardness or energy product is given as a value, since K's sign isn't settled.", "The dipolar part is summed over the spin density of the run without spin–orbit coupling. It leaves out each atom's field on itself, taking an atom to be all the points that lie nearest to it.", "In its projected form, r²SCAN sees the spin density only along the direction that is being tested, so a tilt of the spins away from that direction has no exchange field. Symmetry lets the spins cant when they lie along some of these directions. The projected form leaves out the energy of that canting, which can exceed the whole anisotropy, and reverse its sign.", "The finest k-mesh has 4,000 points. The directions' energies are summed on it by tetrahedra, which have no smearing but converge more slowly with the k-mesh. The density, the spin and orbital moments and the elements' shares have a Gaussian smearing of 0.1 eV. The PAW data and the cutoff, of 528 eV, are the defaults of the DFT code.", "The remaining notes are on the crystal's structure and ground state.", "The magnetic order is undecided, since the lowest states are too close to rank with confidence. DFT often gives a metal weak moments that the real one lacks, so this one's may not be real."]}, "run_times": {"this_property": ["r²SCAN single point (9 atoms, 500 k-points, spin-polarised): 37 s on 4 vCPUs (Intel Xeon).", "NumPy and SciPy, dipolar sum over the spin density: 5 s on 4 vCPUs (Intel Xeon).", "r²SCAN single point with force-theorem magnetic anisotropy, continued from the converged state (9 atoms, 500 k-points, 4,000-point k-mesh for the non-self-consistent bands, spin-polarised): 5.2 min on 4 vCPUs (Intel Xeon).", "Together these used 24 vCPU-minutes."]}}